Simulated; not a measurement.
{"material": "amorphous SiO₂/largely crystalline HfO₂ with an oxide layer of Sc, at 10.9×10¹⁴ cations/cm²", "family": "thinner and thicker dipole layers between amorphous silica and largely crystalline hafnia", "design": {"dopant": "Sc", "codopant": null, "share": 50, "cations": 12}, "added_cations_1e14_per_cm2": {"Sc": 10.88}, "method": "Learned potentials made this structure. NEP89 quenched the two films, and PET-MAD relaxed them, and then, with every mass set to 25 u, melted the middle of the stack at 5000 K, held it at 3200 K for 4.5 ps, cooled it to 1400 K in 9 ps and then to 100 K, and relaxed it. r²SCAN at 500 eV (PAW, Γ point, dipole correction) then relaxed it for up to 12 steps, towards 0.12 eV/Å. Atoms tagged 0 stayed where the potentials put them, and those tagged 2 moved as one body. The undoped stacks' and crystalline oxides' values were calculated beforehand in the DFT code, with the same PAW files. A threshold shift is the vacuum step of a blank, which is the same stack with a layer of HfO₂, less this stack's. The blank's layer has as many cations as this one. What HSE06 adds to the blank is taken from a blank with eight. No cell was tested for whether bonds still join the silica to the hafnia.", "check_against_measurements": "At this dose the method failed its check. With La, Al and Y, mean shifts from the blank were 0.37 V off, where predicting no shift gives 0.29, though the three came out in the measured order. From the stack with no layer, which wasn't the check's zero, they were 0.20 V off. The measured values were interpolated or scaled from other doses, and the other elements and quantities are unchecked at this one. Measured with Sc alone, in other stacks: −0.05 V for a whole film of its oxide, with fixed charge taken out (Adachi et al., ECS Transactions 11(4), 157, 2007).", "limits": "There is no silicon channel, gate metal or fixed charge, and the layer was put at the interface by hand. The potentials have no explicit long-range electrostatics. PET-MAD's energies favour large dipoles more than r²SCAN's do, so it probably exaggerates differences between layers. The slab's free faces can set its gap. The melt's height is fixed by an assumed volume for each oxide, which the added thickness mostly repeats.", "note": "This is one small glass. Its step scatters from glass to glass by 0.6 to 1.2 V, depending on the layer, so only the mean of many is a prediction. A state's shares are as the DFT code divides it among the atoms, and another division would give other shares.", "zero_of_the_shifts": "The blank only adds HfO₂ to HfO₂, which should shift nothing, yet its vacuum step lies 0.41 ± 0.05 V from that of the stack with no layer, for an unknown cause. So the zero of these shifts is unsure by about that much, and those from the blank were mostly more negative than the measured ones. This layer's mean shift is negative from the blank and positive from the stack with no layer, so the calculation doesn't show which way it moves a threshold.", "threshold_shift_of_all_cells_V": {"mean": -0.152, "standard_error": 0.078, "cells": 127, "mean_from_the_stack_with_no_layer": 0.263}, "r2SCAN": {"vacuum_step_hafnia_less_silica_eV": -2.169, "slab_gap_eV": 4.172, "highest_filled_state_shares": {"Si": 0.0, "O": 0.93, "Hf": 0.02, "Sc": 0.05}, "lowest_empty_state_shares": {"Si": 0.0, "O": 0.35, "Hf": 0.38, "Sc": 0.27}, "threshold_shift_V": 0.054, "largest_force_left_eV_per_angstrom": 0.111, "dopants": {"Sc": {"effective_coordination_number": 4.86, "oxygen_bond_angstrom": 2.089, "share_of_its_oxygens_on_Si": 0.49, "share_of_its_oxygens_on_Hf": 0.51}}, "Si_O_Si_bridges": 38, "oxygens_on_one_Si": 20, "O_O_bonds": 0}, "structure_from_the_learned_potentials": {"cell_angstrom": [10.5, 10.5, 30.0], "elements": "Si O Si O Si O Si Si O O O Si O Si O O O Si O O O O Si O Si O O O O Si O O O O O O Si Si Si Si Si O O O O O Si O O O O O O O O O Si O O O Si Si O O O Si O Si O O Si Si O O Hf Hf O O Hf O Hf O O O O Hf Hf O Hf O Hf O O Hf O O O O O Hf O Hf O O O O Hf O O O O Hf O O Hf O O Hf Hf O O Hf O Hf Hf O Hf O O O Hf O O O Hf O O O O O O Hf Hf O Sc Sc O O O O O Sc O Sc O O O Sc Sc O O Sc O O O Sc O O O O Sc Sc Sc Sc", "tags": "010100001111110111111101100110010010111010000111100000100001010011010010121221122121122112221112211121211111221211112211122212121221221222121222111111111111111111111111111111", "positions_angstrom": [[3.743, 9.258, 7.336], [3.608, 2.684, 11.084], [0.996, 9.025, 6.494], [5.521, 0.987, 10.744], [5.669, 6.847, 7.502], [3.729, 0.395, 7.549], [1.188, 6.043, 6.175], [9.689, 3.949, 5.943], [7.473, 1.926, 13.635], [1.934, 9.881, 12.515], [4.951, 2.291, 13.292], [8.738, 1.164, 9.362], [1.407, 8.142, 10.52], [2.74, 5.926, 13.622], [6.398, 7.084, 8.927], [9.203, 3.619, 14.715], [2.355, 2.373, 13.282], [2.939, 6.146, 17.642], [0.122, 4.478, 9.998], [9.366, 8.3, 17.609], [2.452, 7.499, 16.972], [6.777, 4.507, 13.32], [3.985, 4.706, 6.296], [8.811, 2.561, 10.114], [0.646, 1.003, 16.027], [5.349, 4.508, 5.37], [6.988, 3.467, 7.204], [1.556, 5.032, 14.279], [1.98, 7.17, 12.85], [10.188, 5.199, 8.609], [9.614, 4.097, 7.57], [9.117, 0.015, 10.428], [8.946, 6.193, 8.893], [3.477, 3.138, 6.534], [3.619, 4.749, 12.762], [4.702, 2.614, 8.616], [3.668, 3.117, 12.72], [7.688, 3.442, 14.248], [5.034, 2.429, 10.226], [4.295, 1.884, 7.232], [7.116, 4.51, 11.694], [2.595, 9.152, 6.186], [4.532, 5.652, 7.546], [8.241, 4.316, 5.238], [0.747, 9.041, 8.105], [0.291, 2.602, 11.935], [1.282, 8.461, 12.114], [8.206, 8.181, 10.509], [3.971, 6.503, 14.546], [8.18, 1.117, 6.2], [0.695, 7.567, 5.827], [9.844, 1.242, 8.209], [0.072, 10.287, 6.006], [0.232, 5.026, 5.357], [1.854, 0.2, 9.893], [2.716, 5.594, 5.771], [6.854, 4.629, 6.052], [5.634, 1.477, 6.419], [7.288, 1.22, 8.61], [6.115, 3.555, 10.827], [9.772, 1.103, 6.558], [8.838, 9.291, 11.484], [5.046, 8.304, 6.999], [3.22, 8.6, 8.729], [7.76, 9.118, 15.741], [7.726, 6.829, 9.801], [6.85, 6.189, 6.562], [1.803, 9.184, 9.35], [0.929, 5.877, 7.786], [10.278, 2.436, 5.759], [9.819, 3.445, 10.983], [7.044, 1.832, 7.114], [6.646, 10.095, 18.863], [3.003, 3.057, 22.749], [5.339, 1.363, 19.173], [1.754, 6.549, 24.336], [5.857, 4.804, 24.76], [4.247, 5.186, 17.196], [2.686, 9.979, 20.685], [0.608, 4.8, 24.762], [1.755, 3.052, 24.336], [4.163, 1.335, 20.955], [8.252, 3.051, 22.75], [6.803, 1.37, 20.747], [9.356, 4.769, 21.016], [9.666, 8.3, 23.232], [7.004, 3.052, 24.336], [4.952, 8.65, 17.179], [2.751, 2.982, 20.593], [0.61, 8.3, 24.756], [4.417, 8.304, 23.231], [5.531, 10.053, 22.946], [4.063, 4.869, 21.067], [3.05, 3.155, 17.135], [3.756, 6.625, 19.077], [0.61, 1.302, 24.759], [8.251, 6.555, 22.749], [9.369, 1.371, 21.111], [1.105, 6.683, 19.205], [5.354, 8.375, 19.252], [3.05, 4.805, 24.708], [7.824, 6.531, 20.707], [0.28, 6.548, 22.946], [6.789, 3.566, 15.649], [4.141, 8.279, 21.024], [1.553, 8.321, 20.996], [7.865, 10.133, 20.728], [9.312, 8.311, 21.105], [0.282, 3.052, 22.945], [3.001, 10.051, 22.748], [9.269, 10.18, 19.313], [9.667, 4.8, 23.233], [1.53, 4.625, 20.567], [4.506, 1.474, 17.23], [0.212, 1.239, 19.402], [7.58, 1.197, 16.342], [8.301, 1.305, 24.707], [1.753, 10.05, 24.333], [10.443, 8.325, 19.406], [1.578, 1.225, 20.947], [4.001, 10.035, 19.109], [9.667, 1.302, 23.232], [5.859, 1.302, 24.761], [7.003, 6.553, 24.335], [8.042, 3.061, 20.584], [3.052, 8.302, 24.706], [2.529, 6.509, 20.735], [3.051, 1.304, 24.701], [6.793, 8.358, 20.766], [8.298, 4.803, 24.704], [4.417, 4.803, 23.232], [6.8, 4.756, 20.712], [8.302, 8.302, 24.708], [8.251, 10.054, 22.75], [10.478, 4.938, 19.092], [5.531, 3.052, 22.947], [3.002, 6.552, 22.749], [5.86, 8.305, 24.759], [9.136, 4.88, 17.392], [0.278, 10.051, 22.946], [1.875, 4.875, 17.708], [4.419, 1.302, 23.23], [7.005, 10.052, 24.337], [5.53, 6.554, 22.945], [5.898, 8.474, 15.477], [5.484, 1.776, 15.442], [1.355, 9.882, 18.974], [9.522, 2.968, 19.092], [4.17, 3.198, 19.074], [1.842, 10.45, 16.173], [10.129, 8.691, 12.29], [8.277, 0.195, 14.531], [7.813, 9.9, 12.607], [2.928, 9.393, 17.334], [6.525, 6.643, 18.87], [5.698, 10.376, 14.459], [4.12, 3.357, 15.471], [1.828, 1.124, 11.62], [8.34, 10.089, 17.437], [6.629, 6.561, 15.891], [9.144, 6.522, 19.248], [8.303, 2.994, 17.168], [7.123, 5.954, 11.026], [10.092, 1.024, 17.317], [8.715, 4.207, 11.893], [5.279, 4.918, 19.372], [10.186, 0.816, 14.732], [1.769, 2.427, 18.762], [6.854, 2.928, 18.704], [1.353, 2.511, 15.969], [8.16, 6.653, 17.288], [6.078, 0.721, 12.601], [0.678, 3.31, 14.109], [5.244, 5.156, 15.343]]}, "structure_after_r2SCAN": {"cell_angstrom": [10.5, 10.5, 30.0], "elements": "Si O Si O Si O Si Si O O O Si O Si O O O Si O O O O Si O Si O O O O Si O O O O O O Si Si Si Si Si O O O O O Si O O O O O O O O O Si O O O Si Si O O O Si O Si O O Si Si O O Hf Hf O O Hf O Hf O O O O Hf Hf O Hf O Hf O O Hf O O O O O Hf O Hf O O O O Hf O O O O Hf O O Hf O O Hf Hf O O Hf O Hf Hf O Hf O O O Hf O O O Hf O O O O O O Hf Hf O Sc Sc O O O O O Sc O Sc O O O Sc Sc O O Sc O O O Sc O O O O Sc Sc Sc Sc", "tags": "010100001111110111111101100110010010111010000111100000100001010011010010121221122121122112221112211121211111221211112211122212121221221222121222111111111111111111111111111111", "positions_angstrom": [[3.743, 9.258, 7.336], [3.552, 2.679, 11.056], [0.996, 9.025, 6.494], [5.438, 0.951, 10.695], [5.669, 6.847, 7.502], [3.729, 0.395, 7.549], [1.188, 6.043, 6.175], [9.689, 3.949, 5.943], [7.421, 1.932, 13.555], [1.885, 9.866, 12.527], [4.904, 2.282, 13.232], [8.732, 1.16, 9.349], [1.372, 8.155, 10.512], [2.657, 5.906, 13.571], [6.398, 7.084, 8.927], [9.112, 3.621, 14.694], [2.305, 2.351, 13.264], [2.821, 6.163, 17.49], [0.105, 4.484, 10.009], [9.245, 8.329, 17.483], [2.333, 7.512, 16.817], [6.706, 4.513, 13.268], [3.985, 4.706, 6.296], [8.793, 2.56, 10.098], [0.549, 1.017, 15.91], [5.349, 4.508, 5.37], [6.988, 3.467, 7.204], [1.487, 5.007, 14.231], [1.899, 7.153, 12.819], [10.188, 5.199, 8.609], [9.614, 4.097, 7.57], [9.108, 0.012, 10.418], [8.946, 6.193, 8.893], [3.477, 3.138, 6.534], [3.543, 4.734, 12.718], [4.702, 2.614, 8.616], [3.605, 3.103, 12.691], [7.613, 3.439, 14.182], [4.979, 2.413, 10.216], [4.295, 1.884, 7.232], [7.075, 4.488, 11.652], [2.595, 9.152, 6.186], [4.532, 5.652, 7.546], [8.241, 4.316, 5.238], [0.747, 9.041, 8.105], [0.24, 2.6, 11.924], [1.225, 8.46, 12.103], [8.182, 8.164, 10.51], [3.888, 6.502, 14.476], [8.18, 1.117, 6.2], [0.695, 7.567, 5.827], [9.844, 1.242, 8.209], [0.072, 10.287, 6.006], [0.232, 5.026, 5.357], [1.852, 0.199, 9.893], [2.716, 5.594, 5.771], [6.854, 4.629, 6.052], [5.634, 1.477, 6.419], [7.288, 1.22, 8.61], [6.089, 3.507, 10.815], [9.772, 1.103, 6.558], [8.805, 9.289, 11.461], [5.046, 8.304, 6.999], [3.22, 8.6, 8.729], [7.655, 9.126, 15.628], [7.721, 6.816, 9.787], [6.85, 6.189, 6.562], [1.802, 9.184, 9.345], [0.929, 5.877, 7.786], [10.278, 2.436, 5.759], [9.784, 3.451, 10.967], [7.044, 1.832, 7.114], [6.499, 10.112, 18.735], [2.784, 3.086, 22.606], [5.174, 1.374, 19.05], [1.535, 6.577, 24.193], [5.638, 4.832, 24.617], [4.133, 5.2, 17.072], [2.509, 10.0, 20.54], [0.388, 4.828, 24.619], [1.535, 3.08, 24.193], [3.976, 1.351, 20.821], [8.033, 3.079, 22.607], [6.622, 1.392, 20.62], [9.169, 4.793, 20.874], [9.447, 8.328, 23.089], [6.785, 3.08, 24.193], [4.832, 8.672, 17.047], [2.579, 3.006, 20.45], [0.39, 8.328, 24.613], [4.197, 8.332, 23.088], [5.312, 10.081, 22.803], [3.879, 4.899, 20.928], [2.932, 3.178, 17.007], [3.605, 6.65, 18.933], [0.39, 1.33, 24.616], [8.032, 6.583, 22.606], [9.18, 1.404, 20.97], [0.946, 6.705, 19.064], [5.197, 8.389, 19.113], [2.831, 4.833, 24.565], [7.65, 6.557, 20.554], [0.061, 6.576, 22.803], [6.683, 3.56, 15.563], [3.942, 8.291, 20.881], [1.362, 8.348, 20.866], [7.69, 10.155, 20.586], [9.117, 8.331, 20.969], [0.063, 3.08, 22.802], [2.781, 10.079, 22.605], [9.12, 10.202, 19.195], [9.448, 4.828, 23.09], [1.357, 4.644, 20.424], [4.365, 1.471, 17.112], [0.06, 1.262, 19.267], [7.482, 1.204, 16.233], [8.082, 1.333, 24.564], [1.534, 10.078, 24.19], [10.285, 8.349, 19.283], [1.393, 1.245, 20.825], [3.855, 10.052, 18.984], [9.448, 1.33, 23.089], [5.639, 1.33, 24.618], [6.783, 6.581, 24.192], [7.866, 3.08, 20.433], [2.832, 8.33, 24.563], [2.359, 6.539, 20.584], [2.832, 1.332, 24.558], [6.605, 8.384, 20.641], [8.079, 4.831, 24.561], [4.197, 4.831, 23.09], [6.623, 4.776, 20.569], [8.083, 8.331, 24.565], [8.031, 10.082, 22.607], [10.318, 4.971, 18.959], [5.311, 3.08, 22.804], [2.782, 6.58, 22.606], [5.64, 8.333, 24.616], [8.997, 4.915, 17.266], [0.059, 10.079, 22.803], [1.759, 4.897, 17.585], [4.2, 1.33, 23.087], [6.786, 10.08, 24.194], [5.311, 6.582, 22.802], [5.789, 8.484, 15.34], [5.382, 1.762, 15.349], [1.214, 9.898, 18.833], [9.366, 2.984, 18.942], [4.026, 3.212, 18.952], [1.739, 10.463, 16.03], [10.08, 8.696, 12.283], [8.218, 0.207, 14.443], [7.751, 9.895, 12.556], [2.801, 9.404, 17.204], [6.374, 6.67, 18.739], [5.61, 10.385, 14.372], [4.026, 3.36, 15.363], [1.761, 1.099, 11.62], [8.199, 10.103, 17.33], [6.521, 6.584, 15.769], [8.993, 6.557, 19.118], [8.187, 3.02, 17.044], [7.098, 5.924, 10.986], [9.99, 1.002, 17.185], [8.67, 4.186, 11.887], [5.116, 4.938, 19.234], [10.115, 0.873, 14.595], [1.629, 2.44, 18.637], [6.708, 2.936, 18.57], [1.25, 2.522, 15.884], [8.047, 6.693, 17.135], [6.027, 0.711, 12.531], [0.586, 3.295, 14.024], [5.168, 5.151, 15.231]]}, "run_times": ["melt and quench of 2 cells with the learned potential PET-MAD, 64 runs (174 atoms): 2,165 to 7,647 s each on 4 vCPUs (AMD EPYC, Intel Xeon).", "r²SCAN relaxation, 128 runs (174 atoms): 92 to 1,336 s each on 16 vCPUs (AMD EPYC, Intel Xeon).", "HSE06 single point, 4 runs (174 atoms): 486 to 856 s each on 16 vCPUs (AMD EPYC, Intel Xeon)."]}